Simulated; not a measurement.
{"formula": "C12H23BrO3", "space_group": "P-1", "property": "relaxed structure and formation energy", "method": {"name": "r²SCAN+rVV10", "program": "dft", "known_error": "On molecular and organic crystals with hydrogen in our tests, none with a Hubbard U, it put 14 formation energies 0.1 eV per atom below their measured enthalpies, and made volumes 5% too small, on average. Its competing phases and elements may have used any of our builds. Put on one zero, their energies agreed within 0.13 meV per atom in nine of ten, but about one magnetic run in fifty ended in another state."}, "notes": ["The hull is built from a list of measured and predicted phases of these elements, in the same method. Most of those were relaxed by a learned potential and then loosely by DFT, which in a few left the potential's cell as it was.", "The formation energy leaves out zero-point energy, which matters with so much hydrogen.", "The cohesive energy is relative to free atoms, and not to free molecules.", "An organic compound can lie far above the hull and still keep, since its bonds change only over high barriers.", "The groups are judged by their atoms' distances, and leave out bonds to metals.", "A label such as C1 counts that element's sites, in the structure's order.", "The formation energy is relative to graphite, H₂ molecules, O₂ molecules and solid Br₂.", "Our list of phases has no other structure of this formula, so none was compared.", "In a crystal of molecules, the gap in r²SCAN+rVV10 was typically 35 to 45% narrower than by G₀W₀ in our tests."], "structure": {"cell": {"a": 5.154, "b": 8.152, "c": 16.453, "alpha": 87.32, "beta": 84.3, "gamma": 73.34}, "sites": [["C", "2i", 0.015, 0.4286, 0.3682], ["C", "2i", 0.0462, 0.444, 0.7029], ["C", "2i", 0.0424, 0.7351, 0.0772], ["C", "2i", 0.0481, 0.0545, 0.8023], ["C", "2i", 0.0572, 0.2452, 0.3448], ["C", "2i", 0.0786, 0.4071, 0.8888], ["C", "2i", 0.0949, 0.259, 0.6783], ["C", "2i", 0.102, 0.4486, 0.1602], ["C", "2i", 0.0901, 0.1183, 0.4163], ["C", "2i", 0.1581, 0.8245, 0.1387], ["C", "2i", 0.2344, 0.121, 0.739], ["C", "2i", 0.3703, 0.358, 0.1143], ["H", "2i", -0.0121, 0.3548, 0.1767], ["H", "2i", 0.0826, 0.8431, 0.5376], ["H", "2i", 0.0722, 0.0074, 0.2304], ["H", "2i", 0.1009, 0.7579, 0.3336], ["H", "2i", 0.1248, 0.7549, 0.6847], ["H", "2i", 0.1008, -0.0093, 0.3962], ["H", "2i", 0.1358, 0.4644, 0.9406], ["H", "2i", 0.1429, 0.5334, 0.5817], ["H", "2i", 0.1745, 0.9538, 0.8395], ["H", "2i", 0.2124, 0.6812, 0.0316], ["H", "2i", 0.2197, 0.2426, 0.6197], ["H", "2i", 0.2358, 0.4581, 0.7233], ["H", "2i", 0.2088, 1.0002, 0.0553], ["H", "2i", 0.2299, 0.2087, 0.2985], ["H", "2i", 0.2682, 0.351, 0.8513], ["H", "2i", 0.275, 0.1093, 0.4455], ["H", "2i", 0.2992, 0.7262, 0.1727], ["H", "2i", 0.3359, 0.1251, 0.9383], ["H", "2i", 0.3373, 0.3039, 0.0581], ["H", "2i", 0.3521, 0.0093, 0.7036], ["H", "2i", 0.3859, 0.1624, 0.7683], ["H", "2i", 0.4829, 0.2535, 0.1521], ["H", "2i", 0.4939, 0.4458, 0.0995], ["O", "2i", 0.1532, 0.1417, 0.9666], ["O", "2i", 0.1675, 0.5098, 0.2335], ["O", "2i", 0.3183, 0.9227, 0.0943], ["Br", "2i", 0.3419, 0.4472, 0.4182]], "relaxed_in": "r²SCAN+rVV10", "before_relaxation": {"source": "a measured one from the Crystallography Open Database", "space_group": "P-1", "cell": {"a": 5.237, "b": 8.137, "c": 16.775, "alpha": 87.12, "beta": 84.11, "gamma": 73.26}, "sites": [["C", "2i", 0.0246, 0.4409, 0.3684], ["C", "2i", 0.041, 0.4362, 0.7025], ["C", "2i", 0.0419, 0.7316, 0.0784], ["C", "2i", 0.0448, 0.0521, 0.8069], ["C", "2i", 0.0699, 0.2542, 0.3488], ["C", "2i", 0.0742, 0.411, 0.8858], ["C", "2i", 0.0934, 0.2498, 0.6823], ["C", "2i", 0.1024, 0.4495, 0.1641], ["C", "2i", 0.1079, 0.133, 0.4211], ["C", "2i", 0.1543, 0.8248, 0.1365], ["C", "2i", 0.2291, 0.1158, 0.7438], ["C", "2i", 0.3667, 0.3569, 0.1194], ["H", "2i", 0.0034, 0.3634, 0.1812], ["H", "2i", 0.0459, 0.8293, 0.539], ["H", "2i", 0.0578, 0.007, 0.2219], ["H", "2i", 0.0799, 0.7697, 0.326], ["H", "2i", 0.0853, 0.7561, 0.6775], ["H", "2i", 0.1225, 0.0167, 0.4044], ["H", "2i", 0.1251, 0.4665, 0.9304], ["H", "2i", 0.1302, 0.527, 0.5897], ["H", "2i", 0.1612, 0.9637, 0.8403], ["H", "2i", 0.1943, 0.6762, 0.0386], ["H", "2i", 0.2063, 0.229, 0.6307], ["H", "2i", 0.2078, 0.4491, 0.7222], ["H", "2i", 0.2258, 0.9815, 0.056], ["H", "2i", 0.2303, 0.2182, 0.31], ["H", "2i", 0.2407, 0.3569, 0.8519], ["H", "2i", 0.2718, 0.1333, 0.4444], ["H", "2i", 0.2748, 0.7359, 0.1696], ["H", "2i", 0.305, 0.1368, 0.9427], ["H", "2i", 0.3335, 0.3053, 0.0714], ["H", "2i", 0.3461, 0.0152, 0.7142], ["H", "2i", 0.3461, 0.165, 0.772], ["H", "2i", 0.4687, 0.2666, 0.1542], ["H", "2i", 0.4693, 0.4387, 0.1038], ["O", "2i", 0.151, 0.148, 0.9658], ["O", "2i", 0.1673, 0.5158, 0.2344], ["O", "2i", 0.3155, 0.9193, 0.0908], ["Br", "2i", 0.3419, 0.4674, 0.4144]]}}, "values": {"formation_energy_eV_per_atom": -0.283, "energy_above_hull_meV_per_atom": 125, "cohesive_energy_eV_per_atom": 4.29, "band_gap_eV": 4.55, "gap_is_direct": false, "least_direct_gap_eV": 4.58, "density_g_per_cm3": 1.49, "volume_Å3_per_atom": 8.45, "magnetic_order": "none", "covalent_groups_of_non_metals_per_formula_unit": {"C12H23BrO3": 1}, "dimensions_of_bonding": 0, "is_polar": false, "nearest_neighbours_Å": {"H–O": 0.98, "C–H": 1.09, "C–O": 1.42, "C–Br": 1.99}, "neighbours": {"C1": "1 H at 1.09 Å, 2 C at 1.51 and 1.52 Å (C–C–C 114°) and 1 Br at 1.99 Å", "C2, C3, C8 and C10": "1 H at 1.09 to 1.10 Å, 1 O at 1.42 to 1.44 Å and 2 C at 1.51 to 1.53 Å", "C4, C5, C6, C7 and C11": "2 H at 1.09 to 1.10 Å (105 to 107° apart) and 2 C at 1.51 to 1.53 Å (C–C–C 114 to 121°)", "C9 and C12": "3 H at 1.09 Å and 1 C at 1.51 to 1.52 Å", "H1, H2, H3, H4, H5, H6, H7, H8, H9, H10, H11, H12, H14, H15, H16, H17, H19, H20, H21, H22 and H23": "1 C at 1.09 to 1.10 Å", "H13": "1 O at 0.98 Å, facing 1 O at 1.81 Å (O–H···O 155°)", "H18": "1 O at 0.98 Å, facing 1 O at 1.75 Å (O–H···O 169°)", "O1 and O3": "1 H at 0.98 Å and 1 C at 1.43 to 1.44 Å", "O2": "2 C at 1.42 and 1.43 Å (116° apart)", "Br": "1 C at 1.99 Å"}, "lowest_mixture_of_other_formulas": [{"formula": "CH4", "space_group": "I-43m", "share_of_atoms": 0.513, "formation_energy_eV_per_atom": -0.258, "structure_is_from": "the Materials Project"}, {"formula": "(H3O)Br·2H2O", "space_group": "Cc", "share_of_atoms": 0.282, "formation_energy_eV_per_atom": -0.978, "structure_is_from": "the Materials Project"}, {"formula": "C", "share_of_atoms": 0.205}], "energy_above_that_mixture_meV_per_atom": 125}, "measured": ["Measured at 150 K: a = 5.237 Å, b = 8.137 Å, c = 16.775 Å, α = 87.12°, β = 84.11° and γ = 73.26° (Journal of the American Chemical Society, 2011; COD 4106935). The relaxed volume is 3.2% smaller. In the measured cell, the relaxed fractional coordinates put every atom but H within 0.20 Å of its measured place, and every H within 0.32 Å. A measured place of H is often rough, above all where it was found with X-rays, which hardly see H and put it too near the atom that it is bonded to."], "notes_on_the_results": {"notes": ["DFT reaches this structure both by itself and after a learned potential has taken the relaxation's first steps. No distortion of lower symmetry was looked for, except any that an order of spins or orbitals brings, so the crystal may be unstable against one.", "The strongest bonds, judged by their lengths, form separate C₁₂H₂₃O₃Br groups, and the shortest contact between those is H–O at 1.75 Å. Between atoms other than H it is O–O at 2.72 Å.", "No moments survive from a start with parallel spins.", "The band gap is indirect, from the zone-boundary point k = (0, 0, 0.5) to the zone-boundary point k = (0.5, 0.5, 0). The least direct gap lies at a point near k = (0.5, 0.27, 0.23). Here k is in the reciprocal axes of the conventional cell."]}, "run_times": {"relaxation_and_ground_state": ["The learned potential PET-MAD, first guess at the structure, which DFT may not use (78 atoms): 43 s on 4 vCPUs (Intel Xeon).", "r²SCAN+rVV10 single point, 2 runs (78 atoms, 18 k-points, spin-polarised): 13 to 27 s each on 16 vCPUs.", "r²SCAN+rVV10 relaxation, 4 runs (78 atoms): from 26 s (12 k-points, 11 steps) to 1.9 min (18 k-points, 11 steps) on 16 vCPUs, summing to 3.5 min.", "r²SCAN+rVV10 single point with band energies, 2 runs (78 atoms, 18 k-points): 37 s (bands at 44 k-points) and 49 s (bands at 59 k-points) on 16 vCPUs (Intel Xeon).", "Together these used 92 vCPU-minutes."]}}